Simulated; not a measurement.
{"formula": "C20H17ClN2O4", "space_group": "P1", "property": "electric field gradients and quadrupole couplings", "method": {"name": "r²SCAN+rVV10", "program": "dft", "known_error": "In our tests on 74 crystals, 83 quadrupole couplings of various elements lay typically 10% from the measured ones, and within 25% four times in five, though small ones can be far off."}, "notes": ["The gradients are for atoms at rest. Vzz is the tensor's principal value of largest size. A coupling is the size of eQVzz/h, for the isotope's tabulated quadrupole moment Q (Stone, IAEA, INDC(NDS)-0833, 2021). A site's number counts its element's sites in the structure's order.", "Our tests had no ²H, and no ¹⁴N in a molecule. Where water or a CH₃, NH₃ or NH₄ group turns, a measured coupling is an average, and can be far smaller.", "The remaining notes are on the crystal's structure and ground state.", "In a crystal of molecules, the gap in r²SCAN+rVV10 was typically 35 to 45% narrower than by G₀W₀ in our tests."], "structure": {"cell": {"a": 5.442, "b": 8.933, "c": 9.287, "alpha": 70.06, "beta": 81.19, "gamma": 84.18}, "sites": [["C", "1a", 0, 0, 0], ["C", "1a", 0.0327, 0.3473, 0.5926], ["C", "1a", 0.1155, 0.0985, 0.1924], ["C", "1a", 0.1469, 0.0954, 0.0406], ["C", "1a", 0.2751, 0.445, 0.9745], ["C", "1a", 0.278, 0.5937, 0.1562], ["C", "1a", 0.3416, 0.183, 0.9273], ["C", "1a", 0.3708, 0.6235, 0.2743], ["C", "1a", 0.3881, 0.4728, 0.1007], ["C", "1a", 0.5767, 0.5333, 0.3373], ["C", "1a", 0.5925, 0.3823, 0.1641], ["C", "1a", 0.623, 0.3625, 0.8008], ["C", "1a", 0.669, 0.2328, 0.7465], ["C", "1a", 0.687, 0.4133, 0.2816], ["C", "1a", 0.7781, 0.4896, 0.7501], ["C", "1a", 0.7802, 0.9207, 0.2578], ["C", "1a", 0.8155, 0.9147, 0.1083], ["C", "1a", 0.8745, 0.2224, 0.6411], ["C", "1a", 0.933, 0.0105, 0.3001], ["C", "1a", 0.9845, 0.4788, 0.645], ["H", "1a", 0.0288, 0.9933, 0.8844], ["H", "1a", 0.1122, 0.5743, 0.6032], ["H", "1a", 0.086, 0.4053, 0.0156], ["H", "1a", 0.1982, 0.3429, 0.5124], ["H", "1a", 0.1186, 0.6641, 0.1065], ["H", "1a", 0.2377, 0.1651, 0.2271], ["H", "1a", 0.2619, 0.5566, 0.8783], ["H", "1a", 0.2824, 0.7169, 0.3175], ["H", "1a", 0.4764, 0.0156, 0.8166], ["H", "1a", 0.6497, 0.5563, 0.4296], ["H", "1a", 0.6779, 0.2866, 0.1233], ["H", "1a", 0.6366, 0.8545, 0.3429], ["H", "1a", 0.7005, 0.8415, 0.0764], ["H", "1a", 0.7413, 0.5918, 0.7892], ["H", "1a", 0.8468, 0.3426, 0.3301], ["H", "1a", 0.9124, 0.1195, 0.6036], ["H", "1a", 0.9096, 0.0102, 0.4181], ["O", "1a", 0.0573, 0.8456, 0.6986], ["O", "1a", 0.3666, 0.0229, 0.5437], ["O", "1a", 0.4186, 0.7465, 0.5763], ["O", "1a", 0.4484, 0.8355, 0.7853], ["N", "1a", 0.414, 0.3286, 0.9111], ["N", "1a", 0.4892, 0.1261, 0.8265], ["Cl", "1a", 0.3216, 0.8635, 0.6489]], "relaxed_in": "r²SCAN+rVV10", "starting_structure": "a measured one from the Crystallography Open Database"}, "values": {"sites": {"C1": {"Vzz_1e21_V_per_m2": 3.15, "asymmetry": 0.23}, "C2": {"Vzz_1e21_V_per_m2": 3.02, "asymmetry": 0.07}, "C3": {"Vzz_1e21_V_per_m2": 2.99, "asymmetry": 0.27}, "C4": {"Vzz_1e21_V_per_m2": -1.92, "asymmetry": 0.62}, "C5": {"Vzz_1e21_V_per_m2": 3.87, "asymmetry": 0.23}, "C6": {"Vzz_1e21_V_per_m2": 2.79, "asymmetry": 0.13}, "C7": {"Vzz_1e21_V_per_m2": -2.12, "asymmetry": 0.45}, "C8": {"Vzz_1e21_V_per_m2": 3.09, "asymmetry": 0.08}, "C9": {"Vzz_1e21_V_per_m2": 2.45, "asymmetry": 0.71}, "C10": {"Vzz_1e21_V_per_m2": 3.04, "asymmetry": 0.03}, "C11": {"Vzz_1e21_V_per_m2": 2.63, "asymmetry": 0.18}, "C12": {"Vzz_1e21_V_per_m2": -2.72, "asymmetry": 0.4}, "C13": {"Vzz_1e21_V_per_m2": -2.71, "asymmetry": 0.22}, "C14": {"Vzz_1e21_V_per_m2": 3.1, "asymmetry": 0.1}, "C15": {"Vzz_1e21_V_per_m2": 2.59, "asymmetry": 0.44}, "C16": {"Vzz_1e21_V_per_m2": 3.81, "asymmetry": 0.1}, "C17": {"Vzz_1e21_V_per_m2": 3.11, "asymmetry": 0.09}, "C18": {"Vzz_1e21_V_per_m2": 2.48, "asymmetry": 0.43}, "C19": {"Vzz_1e21_V_per_m2": 3.23, "asymmetry": 0.06}, "C20": {"Vzz_1e21_V_per_m2": 3.05, "asymmetry": 0.17}, "H1": {"Vzz_1e21_V_per_m2": 2.81, "asymmetry": 0.07, "isotope": "2H", "quadrupole_coupling_size_MHz": 0.195, "highest_NQR_line_MHz": 0.149}, "H2": {"Vzz_1e21_V_per_m2": 2.79, "asymmetry": 0.06, "isotope": "2H", "quadrupole_coupling_size_MHz": 0.193, "highest_NQR_line_MHz": 0.147}, "H3": {"Vzz_1e21_V_per_m2": 2.66, "asymmetry": 0.09, "isotope": "2H", "quadrupole_coupling_size_MHz": 0.184, "highest_NQR_line_MHz": 0.142}, "H4": {"Vzz_1e21_V_per_m2": 2.84, "asymmetry": 0.06, "isotope": "2H", "quadrupole_coupling_size_MHz": 0.196, "highest_NQR_line_MHz": 0.15}, "H5": {"Vzz_1e21_V_per_m2": 2.87, "asymmetry": 0.07, "isotope": "2H", "quadrupole_coupling_size_MHz": 0.199, "highest_NQR_line_MHz": 0.153}, "H6": {"Vzz_1e21_V_per_m2": 2.81, "asymmetry": 0.07, "isotope": "2H", "quadrupole_coupling_size_MHz": 0.194, "highest_NQR_line_MHz": 0.149}, "H7": {"Vzz_1e21_V_per_m2": 2.64, "asymmetry": 0.09, "isotope": "2H", "quadrupole_coupling_size_MHz": 0.182, "highest_NQR_line_MHz": 0.141}, "H8": {"Vzz_1e21_V_per_m2": 2.84, "asymmetry": 0.05, "isotope": "2H", "quadrupole_coupling_size_MHz": 0.196, "highest_NQR_line_MHz": 0.15}, "H9": {"Vzz_1e21_V_per_m2": 2.64, "asymmetry": 0.16, "isotope": "2H", "quadrupole_coupling_size_MHz": 0.182, "highest_NQR_line_MHz": 0.144}, "H10": {"Vzz_1e21_V_per_m2": 2.84, "asymmetry": 0.05, "isotope": "2H", "quadrupole_coupling_size_MHz": 0.197, "highest_NQR_line_MHz": 0.15}, "H11": {"Vzz_1e21_V_per_m2": 2.86, "asymmetry": 0.07, "isotope": "2H", "quadrupole_coupling_size_MHz": 0.197, "highest_NQR_line_MHz": 0.151}, "H12": {"Vzz_1e21_V_per_m2": 2.79, "asymmetry": 0.05, "isotope": "2H", "quadrupole_coupling_size_MHz": 0.193, "highest_NQR_line_MHz": 0.147}, "H13": {"Vzz_1e21_V_per_m2": 2.83, "asymmetry": 0.05, "isotope": "2H", "quadrupole_coupling_size_MHz": 0.195, "highest_NQR_line_MHz": 0.149}, "H14": {"Vzz_1e21_V_per_m2": 2.81, "asymmetry": 0.06, "isotope": "2H", "quadrupole_coupling_size_MHz": 0.194, "highest_NQR_line_MHz": 0.149}, "H15": {"Vzz_1e21_V_per_m2": 2.91, "asymmetry": 0.06, "isotope": "2H", "quadrupole_coupling_size_MHz": 0.201, "highest_NQR_line_MHz": 0.154}, "H16": {"Vzz_1e21_V_per_m2": 2.88, "asymmetry": 0.06, "isotope": "2H", "quadrupole_coupling_size_MHz": 0.199, "highest_NQR_line_MHz": 0.152}, "H17": {"Vzz_1e21_V_per_m2": 2.88, "asymmetry": 0.06, "isotope": "2H", "quadrupole_coupling_size_MHz": 0.199, "highest_NQR_line_MHz": 0.152}, "O1": {"Vzz_1e21_V_per_m2": 19.5, "asymmetry": 0.01, "isotope": "17O", "quadrupole_coupling_size_MHz": 12.1, "highest_NQR_line_MHz": 3.62}, "O2": {"Vzz_1e21_V_per_m2": 19.5, "asymmetry": 0.02, "isotope": "17O", "quadrupole_coupling_size_MHz": 12.0, "highest_NQR_line_MHz": 3.61}, "O3": {"Vzz_1e21_V_per_m2": 19.3, "asymmetry": 0.03, "isotope": "17O", "quadrupole_coupling_size_MHz": 12.0, "highest_NQR_line_MHz": 3.59}, "O4": {"Vzz_1e21_V_per_m2": 20.0, "asymmetry": 0.09, "isotope": "17O", "quadrupole_coupling_size_MHz": 12.4, "highest_NQR_line_MHz": 3.7}, "N1": {"Vzz_1e21_V_per_m2": -6.07, "asymmetry": 0.1, "isotope": "14N", "quadrupole_coupling_size_MHz": 3.0, "highest_NQR_line_MHz": 2.32}, "N2": {"Vzz_1e21_V_per_m2": -4.69, "asymmetry": 0.62, "isotope": "14N", "quadrupole_coupling_size_MHz": 2.32, "highest_NQR_line_MHz": 2.1}, "Cl": {"Vzz_1e21_V_per_m2": 0.87, "asymmetry": 0.14, "Vzz_axis": "towards a neighbouring O", "isotope": "35Cl", "quadrupole_coupling_size_MHz": 1.73, "highest_NQR_line_MHz": 0.866}}}, "ground_state": {"method": "r²SCAN+rVV10", "program": "dft", "energy_above_hull_meV_per_atom": 385, "magnetic_order": "none"}, "notes_on_the_results": {"notes": ["By Löwdin's projections, Cl's p orbital along the axis of Vzz holds 1.02 electrons, and the two across it 1.01 each on average. These counts move charge from anions to cations, so they compare only between sites with like neighbours, and to about 0.03 electron. In our tests an imbalance of under 0.2 electron followed the gradient poorly.", "The remaining notes are on the crystal's structure and ground state.", "Its volume ends 8% smaller than in the measured structure from which it began. The calculation leaves out thermal and zero-point expansion."]}, "run_times": {"this_property": ["r²SCAN+rVV10 single point with electric field gradients (44 atoms, 112 k-points): 29 s on 16 vCPUs (AMD EPYC).", "r²SCAN+rVV10 single point (44 atoms, 112 k-points): 25 s on 16 vCPUs (AMD EPYC).", "Together these used 14 vCPU-minutes."]}}